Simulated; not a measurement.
{"formula": "Mg3N2", "space_group": "Ia-3", "property": "point defect", "of": {"defect": "Pm on Mg's site"}, "method": {"name": "HSE06 supercell at one k-point, with the atoms held where r²SCAN left them after a search in PBEsol, and corrected for its size, with the 4f electrons of Pm held in the core, as many as Pm³⁺ has", "program": "VASP 6.6.1, with our DFT code for the band gap and the permittivities, and pydefect 0.10.1 for the correction", "known_error": "This sort of defect wasn't checked systematically, but donors' levels deeper than 0.1 eV were 0.3 eV from measured ones on average, and anion vacancies' 0.5 eV; any level at which the 4f shell of Pm gains or loses an electron is missing, and so is any charge that needs one."}, "notes": ["Charges from +1 to −1 were calculated, in a supercell of 80 atoms whose images lie 9.9 Å apart. There, at one mean-value k-point, away from Γ, VASP relaxed eight defect structures with PBEsol, and then, with r²SCAN, the best at each charge that the defect held. A relaxation stops, often at its first step in the second functional, once it is predicted to gain under 4 meV more in the first or 8 meV in the second, and that gain is counted. One that runs out of steps may have up to 50 meV left. The size correction (after Kumagai and Oba) uses a static permittivity of 9.7.", "The 4f electrons of Pm are held in the core, so any band edge, level or trapping that they would bring is left out.", "A DX centre isn't ruled out, since the search has missed that deep state of charge −1 in other such donors. Only the nearest neighbours are listed, so longer bonds may be left out.", "The remaining notes are on the crystal's structure and ground state.", "The gap in r²SCAN is typically 20 to 30% too narrow, by our tests."], "caution": "Some of these results are doubtful; see the notes after them.", "values": {"host_band_gap_eV": 2.75, "stable_charges": [1, 0], "transition_levels": [{"charges": "+1/0", "above_valence_band_eV": 2.72, "below_conduction_band_eV": 0.03, "kind": "shallow donor"}]}, "structure": {"cell": {"a": 9.932}, "sites": [["Mg", "48e", 0.0978, 0.139, 0.6323], ["N", "8a", 0, 0, 0], ["N", "24d", 0.2808, 0, 0.25]], "relaxed_in": "r²SCAN", "starting_structure": "a calculated one from the Materials Project"}, "ground_state": {"method": "r²SCAN", "program": "our DFT code", "energy_above_hull_meV_per_atom": 0, "magnetic_order": "none"}, "notes_on_the_results": {"notes": ["VASP then ran HSE06 on two of the defect's structures and on the perfect cell, with the atoms held. Those are the states that were stable in r²SCAN or might become so, and the hybrid hasn't tested any other charge. The valence-band top is the perfect cell's highest level, moved by r²SCAN's step from its k-point to the true top, and the gap of 2.8 eV is HSE06's by our DFT code.", "As the Fermi level rises through the gap, the defect's charge goes from +1 to 0. (+1/0) is shallow: no deeper state of its electron was found, and a hydrogen-like model with a calculated band mass of 0.22 free-electron masses binds it by roughly 0.032 eV. No negative state was found to be stable in the gap.", "Counting from the valence-band top, the study from r²SCAN's energies, in the same gap, has (+1/0) shallow, about 0.032 eV from the conduction-band bottom by a hydrogen-like model.", "At a charge of +1, it has 4 N at 2.27 to 2.32 Å, where Mg had 4 N at 2.08 to 2.17 Å.", "In HSE06 some of the charge is in a band at a charge of 0, so that state is left out.", "These further numbers aren't settled. A state at a charge of 0 isn't counted, since some of the charge is in a band. If it is counted, then by HSE06's own states, at +1 and 0, (+1/0) lies 0.45 eV inside the conduction band. The energy of so spread an electron depends on the cell. At its one k-point, the perfect crystal's lowest empty level lies 0.90 eV above the conduction-band bottom, and the electron gains up to 0.13 eV by exchange with itself.", "A shallow level's depth isn't the hybrid's own, since the model takes its mass and permittivity from the study in r²SCAN. HSE06 often makes so wide a gap too narrow, by a few tenths of an eV or, in the widest, by over 2 eV, so levels may lie further from one edge or both than is given, and one just inside the true gap may be missed."]}, "run_times": {"this_property": ["Our DFT code, r²SCAN single point (40 atoms, 3×3×3 k-mesh): 6 s on 4 vCPUs (Intel Xeon).", "Our DFT code, HSE06 single point with band energies (40 atoms, 3×3×3 k-mesh, bands at 1 k-point): 51 s on 16 vCPUs (AMD EPYC).", "Our DFT code, r²SCAN single point with band energies (40 atoms, 32 k-points, bands at 4 k-points): 11 s on 4 vCPUs (Intel Xeon).", "Our DFT code, r²SCAN DFPT Γ-point phonons, permittivity and Born charges with their ground state (40 atoms, 32 k-points, 32-point k-mesh for the density and further k-points of its own for the field's response): 98 s on 16 vCPUs (AMD EPYC).", "pydefect, finite-size charge corrections, 8 runs: 2 to 3 s each on 4 vCPUs, summing to 19 s.", "Its runs, timed or not, include those on the perfect crystal, and the semilocal search for the defect's structures."]}}